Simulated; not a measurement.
{"formula": "NbVCTe2", "space_group": "P3m1", "property": "magnetic ground state among collinear orders", "method": {"name": "r²SCAN+rVV10", "program": "dft", "known_error": "On metals of V to Ni other than oxides and halides in our tests, it told rightly whether a magnet has a net moment or is an antiferromagnet in 82 of 96, made strong magnets' net moments 14% too large on average, and gave moments to 13 of 22 that have no magnetic order. Its competing phases and elements may have used any of our builds. Put on one zero, their energies agreed within 0.13 meV per atom in nine of ten, but about one magnetic run in fifty ended in another state."}, "notes": ["The values leave out spin–orbit coupling."], "values": {"magnetic_order": "none", "kind_of_order_is_decided_in_this_method": true, "net_moment_μB_per_formula_unit": 0.0}, "structure": {"cell": {"a": 3.336, "c": 9.673}, "sites": [["Nb", "1a", 0, 0, 0], ["V", "1b", "1/3", "2/3", 0.2179], ["C", "1c", "2/3", "1/3", 0.1181], ["Te", "1a", 0, 0, 0.4153], ["Te", "1b", "1/3", "2/3", 0.7871]], "relaxed_in": "r²SCAN+rVV10", "starting_structure": "a calculated one from the Open Quantum Materials Database"}, "ground_state": {"method": "r²SCAN+rVV10", "program": "dft", "energy_above_hull_meV_per_atom": 88}, "notes_on_the_results": {"notes": ["No lower state came from starting with parallel or opposed spins."]}}